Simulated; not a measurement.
{"material": "amorphous Ti₅₁Zr₂₄Nb₂₀La₅ oxide", "family": "optical oxide films and glasses", "design": {"base": "Ti", "second": "La", "second_percent": 5, "third": "Nb", "third_percent": 20, "fourth": "Zr", "fourth_percent": 24}, "nominal_atomic_percent": {"La": 1.63, "Nb": 6.5, "O": 67.48, "Ti": 16.59, "Zr": 7.8}, "method": "One cell of this glass, which learned potentials quenched from the melt and DFT then relaxed. One cell's values scatter about the glass's. Springs kept the hot anions from pairing. So fast a quench leaves more disorder than a real glass has, and the composition may really crystallise or unmix. VASP then calculated the cells in r²SCAN+rVV10 at one k-point, without spin. A cell counts as relaxed if no force is over 0.15 eV/Å. A learned potential proposes how the ions follow a strain or a field, and directions in which it slides are pinned. That can leave one cell's modulus a fifth too high. The moduli are Voigt's averages, an upper bound. Neighbours are counted within 1.32 times the cation's usual distance to its three nearest anions, and their means are over the cations. The mean bond length averages each kind of bond's median. The formation energy is from the elements' crystals and molecules, whose runs had their own cutoff and k-meshes, with no correction. The electrons' responses are plain r²SCAN's. The spectrum is of independent electrons on a finer mesh, with the empty bands raised by HSE06's shift. Tauc's line is fitted where α is 30,000 to 200,000 per cm, and no gap is given where it ends well below the cells' lowest transitions. The index is at 633 nm, from ε∞ in a finite field, with that spectrum's dispersion.", "check_against_measurements": {"summary": "Against measurements on dense films and bulk glasses of oxides and oxynitrides, this method's mean error, and its root-mean-square error in a change, were: density 1% low and 5% (45 cases); Young's modulus 18% low and 21% (29 cases); index 1% high and 3% (34 cases); dielectric constant κ 3% low and 37% (76 cases); Tauc gap 13% low and 23% (31 cases, and 1 with no value). Over amorphous materials of all sorts, they were 1% high and 2% for 50 bond lengths, and 1% high and 13% for 53 coordination numbers. No formation energy or thermal conductivity was compared.", "properties": {"density": {"bar": "met", "least_change_taken_as_resolved": "12%"}, "Young's modulus": {"bar": "missed, with an error in a change of 21% (23% among films), against a bar of 11% and 64% for predicting no change", "least_change_taken_as_resolved": "26%"}, "refractive index": {"bar": "missed, with an error in a change of 4.1% among films, against a bar of 3.5% and 19% for predicting no change", "least_change_taken_as_resolved": "7%"}, "dielectric constant κ": {"bar": "missed, with an error in a change of 37% (45% among films), against a bar of 15% and 90% for predicting no change", "least_change_taken_as_resolved": "57%"}, "Tauc gap": {"bar": "missed, with an error in a change of 23%, against a bar of 9% and 39% for predicting no change", "least_change_taken_as_resolved": "26%"}, "mean bond length": {"bar": "missed, with an error in a change of 2.7% among films, against a bar of 2% and 22% for predicting no change", "least_change_taken_as_resolved": "4%"}, "mean coordination number": {"bar": "missed, with an error in a change of 13% (15% among films), against a bar of 10% and 69% for predicting no change", "least_change_taken_as_resolved": "17%"}}}, "atoms_in_the_cell": {"La": 2, "Nb": 6, "O": 68, "Ti": 17, "Zr": 8}, "density_g_per_cm3": 4.605, "youngs_modulus_gpa": 121.076, "mean_coordination": 5.97, "mean_bond_length_angstrom": 2.04, "formation_energy_ev_per_atom": -3.331, "static_dielectric_constant": 24.061, "refractive_index": 2.279, "tauc_gap_ev": 4.23, "bulk_modulus_gpa": 87.845, "shear_modulus_gpa": 47.657, "electronic_dielectric_constant": 4.935, "hse06_gap_between_levels_at_gamma_ev": 4.221, "failures": [], "structure_from_the_learned_potential": {"cubic_cell_side_angstrom": 10.774, "positions_angstrom": {"La": [[4.789, 10.09, 3.313], [6.438, 5.007, 6.541]], "Nb": [[2.209, 7.042, 4.149], [5.393, 5.773, 10.142], [1.552, 4.994, 0.513], [9.272, 3.957, 2.038], [4.12, 1.418, 7.801], [1.69, 1.088, 5.23]], "O": [[6.487, 9.167, 4.877], [9.244, 10.513, 2.757], [5.709, 4.076, 2.324], [9.758, 9.327, 8.613], [1.861, 6.604, 1.547], [9.005, 4.078, 0.107], [5.078, 3.6, 5.011], [2.866, 5.23, 4.212], [8.747, 7.768, 10.684], [1.729, 2.966, 4.534], [6.768, 10.507, 1.928], [10.366, 2.78, 8.434], [9.709, 1.912, 1.432], [7.848, 2.21, 5.65], [6.03, 6.118, 8.49], [7.706, 2.36, 2.801], [7.057, 5.847, 0.275], [10.433, 2.128, 5.853], [3.728, 6.808, 9.908], [0.821, 7.216, 8.06], [0.987, 0.069, 6.765], [6.163, 6.115, 4.235], [3.728, 10.618, 9.007], [1.489, 4.17, 6.784], [7.651, 3.481, 8.164], [8.59, 10.416, 0.331], [0.322, 0.454, 3.98], [3.57, 1.614, 0.181], [4.874, 6.437, 1.279], [2.529, 7.442, 5.85], [6.202, 9.23, 9.82], [8.951, 10.511, 5.326], [9.504, 4.471, 6.4], [4.496, 1.867, 2.68], [4.917, 10.772, 6.719], [0.219, 4.612, 1.889], [4.032, 9.717, 1.015], [2.866, 10.754, 4.513], [2.112, 5.062, 9.294], [3.09, 4.164, 1.094], [10.289, 8.603, 5.98], [10.717, 6.198, 10.484], [1.686, 0.201, 1.485], [6.221, 2.056, 0.504], [2.486, 2.149, 8.609], [0.876, 8.387, 3.677], [3.539, 7.946, 3.139], [0.805, 3.324, 10.496], [1.984, 8.862, 10.396], [8.197, 5.344, 2.536], [4.2, 8.092, 7.773], [8.957, 6.138, 8.44], [6.988, 9.418, 7.482], [3.247, 2.046, 6.205], [5.187, 3.913, 10.168], [0.326, 5.918, 5.031], [5.189, 2.929, 7.878], [9.886, 3.416, 3.835], [8.197, 1.665, 9.973], [8.09, 6.857, 5.902], [3.88, 5.217, 6.792], [10.532, 9.029, 1.121], [0.101, 0.655, 10.26], [6.179, 0.886, 8.692], [6.755, 7.79, 2.466], [6.08, 0.942, 4.441], [8.692, 0.677, 7.571], [8.961, 8.114, 3.543]], "Ti": [[9.026, 2.755, 7.041], [10.09, 10.205, 6.991], [5.184, 9.448, 8.308], [7.642, 1.135, 1.222], [4.456, 2.856, 1.057], [8.83, 5.951, 10.182], [6.53, 2.572, 9.351], [3.283, 4.011, 5.52], [7.291, 7.641, 4.408], [1.382, 3.5, 8.577], [10.039, 2.256, 10.23], [10.228, 9.313, 4.147], [0.279, 4.064, 5.233], [5.831, 2.6, 3.655], [6.295, 5.826, 2.375], [10.699, 0.08, 1.297], [2.858, 10.669, 0.046]], "Zr": [[8.271, 8.876, 1.654], [7.854, 10.31, 9.209], [3.349, 7.773, 0.967], [9.223, 1.49, 4.147], [6.966, 0.132, 6.105], [2.81, 6.671, 7.858], [9.976, 6.627, 6.696], [0.092, 8.172, 10.005]]}}, "structure_relaxed_by_dft": {"cubic_cell_side_angstrom": 10.772, "positions_angstrom": {"La": [[4.798, 10.085, 3.318], [6.429, 4.995, 6.544]], "Nb": [[2.2, 7.032, 4.15], [5.37, 5.761, 10.151], [1.535, 4.988, 0.522], [9.254, 3.944, 2.031], [4.133, 1.416, 7.806], [1.693, 1.084, 5.232]], "O": [[6.487, 9.157, 4.89], [9.231, 10.534, 2.75], [5.708, 4.066, 2.313], [9.755, 9.34, 8.621], [1.854, 6.596, 1.549], [8.998, 4.08, 0.108], [5.08, 3.585, 5.009], [2.868, 5.227, 4.225], [8.741, 7.777, 10.68], [1.721, 2.961, 4.526], [6.765, 10.487, 1.922], [10.374, 2.776, 8.43], [9.715, 1.918, 1.423], [7.846, 2.238, 5.662], [6.017, 6.11, 8.507], [7.72, 2.373, 2.788], [7.045, 5.856, 0.277], [10.434, 2.129, 5.849], [3.712, 6.807, 9.913], [0.815, 7.219, 8.067], [0.987, 0.08, 6.774], [6.171, 6.1, 4.237], [3.744, 10.608, 8.995], [1.496, 4.157, 6.777], [7.665, 3.488, 8.177], [8.595, 10.418, 0.33], [0.322, 0.448, 3.98], [3.584, 1.609, 0.164], [4.864, 6.434, 1.277], [2.522, 7.432, 5.852], [6.19, 9.245, 9.825], [8.95, 10.52, 5.326], [9.514, 4.479, 6.406], [4.489, 1.864, 2.682], [4.915, 0.0, 6.707], [0.224, 4.589, 1.894], [4.039, 9.717, 1.009], [2.874, 10.751, 4.516], [2.103, 5.058, 9.295], [3.089, 4.155, 1.095], [10.271, 8.614, 5.984], [10.706, 6.196, 10.498], [1.7, 0.206, 1.474], [6.228, 2.04, 0.497], [2.491, 2.138, 8.605], [0.861, 8.376, 3.694], [3.525, 7.95, 3.137], [0.807, 3.317, 10.489], [1.981, 8.868, 10.394], [8.195, 5.348, 2.525], [4.203, 8.082, 7.765], [8.969, 6.167, 8.449], [6.996, 9.415, 7.48], [3.25, 2.042, 6.205], [5.188, 3.896, 10.18], [0.328, 5.917, 5.025], [5.19, 2.942, 7.884], [9.883, 3.418, 3.83], [8.206, 1.662, 9.966], [8.081, 6.844, 5.9], [3.875, 5.205, 6.794], [10.533, 9.036, 1.129], [0.099, 0.65, 10.259], [6.185, 0.892, 8.678], [6.745, 7.774, 2.468], [6.143, 0.942, 4.408], [8.694, 0.688, 7.566], [8.947, 8.138, 3.54]], "Ti": [[9.037, 2.765, 7.044], [10.088, 10.219, 7.003], [5.188, 9.435, 8.299], [7.644, 1.119, 1.222], [4.453, 2.861, 1.053], [8.812, 5.962, 10.188], [6.538, 2.578, 9.353], [3.284, 3.994, 5.521], [7.293, 7.643, 4.412], [1.387, 3.493, 8.559], [10.045, 2.254, 10.227], [10.227, 9.331, 4.154], [0.274, 4.061, 5.215], [5.826, 2.609, 3.636], [6.296, 5.837, 2.381], [10.709, 0.083, 1.303], [2.869, 10.667, 0.035]], "Zr": [[8.269, 8.878, 1.651], [7.849, 10.308, 9.205], [3.345, 7.777, 0.973], [9.209, 1.491, 4.15], [6.961, 0.146, 6.109], [2.806, 6.658, 7.863], [9.968, 6.636, 6.69], [0.095, 8.167, 9.991]]}}, "run_times": ["melt and quench on the learned potential PET-MAD-S 1.6 (with VASP's single points, to correct its pressure), 6 runs (98 to 102 atoms): 9,769 to 10,249 s each on 4 vCPUs (AMD EPYC).", "r²SCAN+rVV10 relaxation in VASP, 6 runs (98 to 102 atoms): 482 to 7,621 s each on 16 vCPUs (AMD EPYC, Intel Xeon).", "r²SCAN response to a field in VASP, 4 runs (98 to 102 atoms): 2,247 to 4,502 s each on 16 vCPUs (AMD EPYC, Intel Xeon).", "r²SCAN response to a field in VASP (again, by damped steps, as the Born charges had missed their sum rule), 2 runs (101 to 102 atoms): 3,663 to 4,985 s each on 16 vCPUs (AMD EPYC, Intel Xeon).", "r²SCAN+rVV10 force constants in VASP, 4 runs (98 to 102 atoms): 994 to 2,280 s each on 16 vCPUs (AMD EPYC).", "r²SCAN+rVV10 elastic constants in VASP, 6 runs (98 to 102 atoms): 1,366 to 1,941 s each on 16 vCPUs (AMD EPYC, Intel Xeon).", "HSE06 levels in VASP, 4 runs (98 to 102 atoms): 272 to 434 s each on 16 vCPUs (AMD EPYC, Intel Xeon).", "r²SCAN optical spectrum in VASP, 4 runs (98 to 102 atoms): 771 to 1,251 s each on 16 vCPUs (AMD EPYC, Intel Xeon)."]}